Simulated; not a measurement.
{"formula": "La8Ag2Ga", "space_group": "C2/m", "property": "orbital make-up of the electronic states", "method": {"name": "r²SCAN, with Löwdin's projections of the states", "program": "our DFT code", "known_error": "In our tests on 61 crystals, our DFT code and VASP agreed within 0.05 eV on a centre and 1 point on a share nine times in ten, but another choice of orbitals often changes a share by 10 to 60% of itself, and typically moves a centre by 0.1 eV, or by 0.3 for an early metal's d and 0.7 for a metal's p."}, "notes": ["Our DFT code projects the states on free atoms' orbitals, made orthogonal by Löwdin's method, and our own script averages over energy, so counts and shares are approximate.", "A shell's centre is the mean energy of the middle 80% of its filled states, over all its element's atoms, and its marks are the means around their 10% and 90% points. Its count includes its share of the bonds, so a formally empty shell has one too.", "Energies are from the Fermi level, and states are counted down to −12 eV, or −17 for La 5d, Ga 4s and Ga 4p. A shell may have gaps between its marks, so its centre is a mean and needn't be a level. Weight in a distant band can pull a mark far out, and the centre too.", "Densities of states are of both spins, and are converged to about 5%, except beside narrow peaks and in dips. Those at the Fermi level are averaged over about 0.1 eV, so beside a steep edge they take in its tail.", "The rest of the states lies in shells that aren't named, such as most elements' outer s, or in no orbital, as between the atoms. Most metals' empty p shells aren't projected on, so their neighbours' counts and shares take in part of that weight.", "The d shell of La is wide enough to take in part of the neighbours' states, so its weight in the filled states and at the Fermi level can be too high.", "The f shell of La is empty in the free atom, so its count is mixed in from other states, and its weight in the filled states and at the Fermi level depends much on the projection."], "structure": {"cell": {"a": 19.037, "b": 5.278, "c": 7.428, "beta": 110.75}, "sites": [["La", "4i", 0.0859, 0, 0.4628], ["La", "4i", 0.1698, 0, 0.9937], ["La", "4i", 0.3058, 0, 0.6708], ["La", "4i", 0.4809, 0, 0.2245], ["Ag", "4i", 0.3273, 0, 0.2804], ["Ga", "2a", 0, 0, 0]], "relaxed_in": "r²SCAN", "starting_structure": "a calculated one from the Alexandria database"}, "values": {"filled_shells": {"La 5d": {"electrons_per_atom": 2.3, "centre_eV": -1.13, "lower_mark_eV": -3.5, "upper_mark_eV": -0.2}, "La 4f": {"electrons_per_atom": 0.1, "centre_eV": -0.8, "lower_mark_eV": -3.6, "upper_mark_eV": -0.1}, "Ag 4d": {"electrons_per_atom": 9.7, "centre_eV": -5.15, "lower_mark_eV": -5.2, "upper_mark_eV": -5.1}, "Ga 4s": {"electrons_per_atom": 1.2, "centre_eV": -5.95, "lower_mark_eV": -6.1, "upper_mark_eV": -5.1}, "Ga 4p": {"electrons_per_atom": 2.1, "centre_eV": -1.45, "lower_mark_eV": -2.0, "upper_mark_eV": -0.4}}, "states_at_the_fermi_level_per_eV_per_atom": 0.9, "mean_states_per_eV_per_atom_in_ranges_from_the_fermi_level": {"−1.5 to 0 eV": 1.05, "−0.3 to 0 eV": 1.01, "0 to 0.3 eV": 0.9, "0 to 1.5 eV": 1.53}, "shares_at_the_fermi_level_percent": {"La 5d": 73, "La 4f": 8, "Ga 4p": 3, "Ag 4d": 1, "the rest": 14}, "states_at_the_fermi_level_per_eV_per_atom_of_its_element": {"La 5d": 0.9, "La 4f": 0.1, "Ag 4d": 0.052, "Ga 4s": 0.032, "Ga 4p": 0.32}}, "ground_state": {"method": "r²SCAN", "program": "our DFT code", "energy_above_hull_meV_per_atom": 20, "magnetic_order": "none"}, "notes_on_the_results": {"notes": ["Within 1.5 eV of the Fermi level the density of states, per eV and atom and averaged over about 0.1 eV, is highest (2.56) at the upper end of that range. Within 1.5 eV of the Fermi level it is lowest (0.68) at the lower end of that range."]}, "run_times": {"this_property": ["Our DFT code, r²SCAN single point with density of states (11 atoms, 245 k-points, 1,690-point k-mesh for the density of states): 1.8 min on 16 vCPUs (AMD EPYC)."]}}